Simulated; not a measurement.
{"formula": "YNbSi", "space_group": "P4/nmm", "property": "a calculation that gave no result", "of": {"calculation": "magnetocrystalline anisotropy", "settings": {"functional": "r2SCAN", "self-consistent": false}}, "method": {"name": "magnetocrystalline anisotropy, for the crystal as relaxed in r²SCAN", "program": "dft"}, "notes": ["The remaining notes are on the crystal's structure and ground state.", "r²SCAN can give a metal moments that are too large, or that the real one lacks, and can choose the wrong order."], "structure": {"origin_choice": 2, "cell": {"a": 3.997, "c": 7.833}, "sites": [["Y", "2c", 0.25, 0.25, 0.3532], ["Nb", "2a", 0.75, 0.25, 0], ["Si", "2c", 0.25, 0.25, 0.7641]], "relaxed_in": "r²SCAN", "starting_structure": "a calculated one from the Open Quantum Materials Database"}, "ground_state": {"method": "r²SCAN", "program": "dft", "energy_above_hull_meV_per_atom": 0, "magnetic_order": "ferromagnetic"}, "notes_on_the_results": {"notes": ["The anisotropy is not settled, since the spins' response to spin–orbit coupling could not be solved."]}, "run_times": {"this_calculation": ["r²SCAN single point with force-theorem magnetic anisotropy, stopped by an error (6 atoms, 432 k-points, spin-polarised): 17 s on 16 vCPUs (AMD EPYC)."]}}